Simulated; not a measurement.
{"formula": "YPb3", "space_group": "Pm-3m", "property": "plasma frequency and Fermi velocity", "method": {"name": "r²SCAN", "program": "The DFT code and BoltzTraP2 26.3.1", "known_error": "In our tests on 28 metals, its plasma frequencies missed the measured ones by 13% in the median and were mostly too high, most of all in the magnets Fe and FeSn, at 1.7 and 2.6 times the measured."}, "notes": ["BoltzTraP2 interpolated the bands from 3080 irreducible k-points. The sums over the Fermi surface are at 300 K, without spin–orbit coupling. The plasma frequency is Drude's, unscreened. All electrons are taken to have one mean free path λ, which isn't calculated. Correlations that make electrons heavier are left out."], "caution": "The crystal's structure or ground state is in some doubt; see the notes after the results.", "structure": {"cell": {"a": 4.86}, "sites": [["Y", "1a", 0, 0, 0], ["Pb", "3c", 0, 0.5, 0.5]], "relaxed_in": "r²SCAN", "starting_structure": "a measured one from the Crystallography Open Database"}, "values": {"plasma_frequency_eV": 6.94, "rms_fermi_velocity_1e5_m_per_s": 9.39, "resistivity_times_mean_free_path_1e-16_ohm_m2": 10.2}, "ground_state": {"method": "r²SCAN", "program": "dft", "energy_above_hull_meV_per_atom": 17, "magnetic_order": "none"}, "notes_on_the_results": {"notes": ["On their own k-mesh, these sums have 0.60 states per eV and atom at the Fermi level.", "The remaining notes are on the crystal's structure and ground state.", "Learned potentials relaxed some other structures of this formula and put them higher, and DFT didn't calculate them, so one may still be lower."]}, "run_times": {"this_property": ["r²SCAN single point with band energies, 9 runs (4 atoms, 500 k-points): from 5 s (bands at 40 k-points) to 18 s (bands at 440 k-points) on 4 vCPUs (AMD EPYC), summing to 2.0 min.", "r²SCAN single point with band energies, 2 runs (4 atoms, 500 k-points): 8 s (bands at 1,120 k-points) and 22 s (bands at 3,080 k-points) on 16 vCPUs (AMD EPYC).", "BoltzTraP2, band interpolation and Boltzmann transport, 6 runs (4 atoms): from 9 s (3 bands, 40 irreducible k-points) to 2.9 min (4 bands, 3,080 irreducible k-points) on 4 vCPUs (Intel Xeon), summing to 4.1 min.", "Together these used 32 vCPU-minutes."]}}